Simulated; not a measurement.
{"formula": "Sr3P4O13", "space_group": "P-1", "property": "relaxed structure and formation energy", "method": {"name": "r²SCAN", "program": "dft", "known_error": "On oxides and halides in our tests, it missed measured formation enthalpies by 0.07 eV per atom and volumes by 1% on average. Its competing phases and elements may have used any of our builds. Put on one zero, their energies agreed within 0.13 meV per atom in nine of ten, but about one magnetic run in fifty ended in another state."}, "notes": ["A learned potential took the relaxation's first steps, and DFT finished it. No distortion of lower symmetry was looked for, except any that an order of spins or orbitals brings, so the crystal may be unstable against one.", "The hull is built from a list of measured and predicted phases of these elements, in the same method. Most of those were relaxed by a learned potential and then loosely by DFT, which in a few left the potential's cell as it was.", "A label such as Sr1 counts that element's sites, in the structure's order.", "The formation energy is relative to fcc Sr (ferromagnetic in r²SCAN, unlike the real metal; the moments lower that metal by about 8 meV per Sr atom), black P (measured enthalpies usually start from red P or else from white P, which lies higher) and O₂ molecules.", "Our list of phases has no other structure of this formula, so none was compared.", "The gap in r²SCAN is typically 20 to 30% too narrow, by our tests."], "structure": {"cell": {"a": 7.285, "b": 7.732, "c": 10.184, "alpha": 102.32, "beta": 103.46, "gamma": 94.49}, "sites": [["Sr", "2i", 0.2074, 0.2173, 0.1374], ["Sr", "2i", 0.2528, 0.0223, 0.7591], ["Sr", "2i", 0.2852, 0.7703, 0.376], ["P", "2i", 0.1365, 0.4612, 0.86], ["P", "2i", 0.1698, 0.1914, 0.4884], ["P", "2i", 0.3249, 0.8111, 0.0241], ["P", "2i", 0.361, 0.538, 0.6545], ["O", "2i", 0.0273, 0.1799, 0.5737], ["O", "2i", 0.0442, 0.4864, 0.2141], ["O", "2i", 0.095, 0.129, 0.3325], ["O", "2i", 0.1248, 0.2821, 0.8936], ["O", "2i", 0.1635, 0.9003, 0.9521], ["O", "2i", 0.2349, 0.6027, 1.002], ["O", "2i", 0.2395, 0.4049, 0.5157], ["O", "2i", 0.2935, 0.4669, 0.7743], ["O", "2i", 0.3163, 0.7202, 0.6418], ["O", "2i", 0.3464, 0.1065, 0.5433], ["O", "2i", 0.3772, 0.8851, 0.181], ["O", "2i", 0.4332, 0.4865, 0.3181], ["O", "2i", 0.4948, 0.808, 0.9633]], "relaxed_in": "r²SCAN", "before_relaxation": {"source": "a measured one from the Crystallography Open Database", "space_group": "P-1", "cell": {"a": 7.276, "b": 7.726, "c": 10.193, "alpha": 102.28, "beta": 103.46, "gamma": 94.35}, "sites": [["Sr", "2i", 0.2084, 0.219, 0.1361], ["Sr", "2i", 0.2514, 0.0156, 0.7569], ["Sr", "2i", 0.2846, 0.7722, 0.3737], ["P", "2i", 0.1373, 0.4603, 0.8582], ["P", "2i", 0.1713, 0.1908, 0.4871], ["P", "2i", 0.3254, 0.8091, 0.0214], ["P", "2i", 0.3626, 0.5373, 0.6526], ["O", "2i", 0.0258, 0.1814, 0.57], ["O", "2i", 0.045, 0.4899, 0.2125], ["O", "2i", 0.1025, 0.1282, 0.333], ["O", "2i", 0.1309, 0.2821, 0.8904], ["O", "2i", 0.1634, 0.9, 0.9534], ["O", "2i", 0.2367, 0.6015, 0.9996], ["O", "2i", 0.2458, 0.402, 0.5133], ["O", "2i", 0.2908, 0.4677, 0.7697], ["O", "2i", 0.3188, 0.7178, 0.6364], ["O", "2i", 0.3449, 0.1034, 0.5449], ["O", "2i", 0.3813, 0.8804, 0.1786], ["O", "2i", 0.4343, 0.4876, 0.3173], ["O", "2i", 0.49, 0.8076, 0.9561]]}}, "values": {"formation_energy_eV_per_atom": -2.894, "energy_above_hull_meV_per_atom": 0, "cohesive_energy_eV_per_atom": 5.69, "band_gap_eV": 6.14, "gap_is_direct": true, "least_direct_gap_eV": 6.14, "density_g_per_cm3": 3.66, "volume_Å3_per_atom": 13.5, "magnetic_order": "none", "dimensions_of_bonding": 3, "is_polar": false, "nearest_neighbours_Å": {"P–O": 1.49, "Sr–O": 2.49}, "neighbours": {"Sr1 and Sr2": "8 O at 2.52 to 3.01 Å [more O from 3.22 Å]", "Sr3": "7 O at 2.49 to 2.78 Å [1 more O at 3.26 Å]", "P1, P2, P3 and P4": "4 O at 1.49 to 1.64 Å", "O1, O2, O3, O4, O9 and O12": "1 P at 1.49 to 1.51 Å and 2 Sr at 2.49 to 2.78 Å", "O5 and O10": "1 P at 1.53 Å and 3 Sr at 2.54 to 2.73 Å", "O6, O7 and O8": "2 P at 1.58 to 1.64 Å (128 to 147° apart)", "O11": "1 P at 1.52 Å and 3 Sr (1 at 2.54, 1 at 2.63 and 1 at 3.01 Å)", "O13": "1 P at 1.51 Å and 2 Sr at 2.61 and 2.95 Å"}, "shortest_distances_of_other_pairs_Å": {"Sr–P": 3.25, "Sr–Sr": 3.93}, "lowest_mixture_of_other_formulas": [{"formula": "Sr2P2O7", "space_group": "Pnma", "share_of_atoms": 0.55, "formation_energy_eV_per_atom": -3.023, "structure_is_from": "the Materials Project"}, {"formula": "SrP2O6", "space_group": "P2_1/c", "share_of_atoms": 0.45, "formation_energy_eV_per_atom": -2.736, "structure_is_from": "the Materials Project"}], "energy_above_that_mixture_meV_per_atom": -1}, "measured": ["Measured at an unlisted temperature: a = 7.276 Å, b = 7.726 Å, c = 10.193 Å, α = 102.28°, β = 103.46° and γ = 94.35° (Zhang et al., Journal of Solid State Chemistry 177, 2610, 2004; COD 1533307). The relaxed volume is 0.1% larger. In the measured cell, the relaxed fractional coordinates put every atom within 0.08 Å of its measured place.", "Measured: volume 13.49 Å³/atom (diffraction)."], "notes_on_the_results": {"notes": ["Through its 8 O, Sr1 shares a face with 1 Sr, edges with 3 Sr and 1 P, and corners with 2 Sr and 6 P. Through its 8 O, Sr2 shares a face with 1 Sr, edges with 3 Sr and 2 P, and corners with 2 Sr and 4 P. Through its 7 O, Sr3 shares edges with 4 Sr, and corners with 2 Sr and 7 P. Through their 4 O, P1 and P4 each share corners with 4 Sr and 2 P (P–O–P 128 to 147°). Through its 4 O, P2 shares an edge with 1 Sr, and corners with 5 Sr and 1 P (P–O–P 128°). Through its 4 O, P3 shares edges with 2 Sr, and corners with 4 Sr and 1 P (P–O–P 128°).", "The relaxed crystal is itself among the listed phases, one from the Materials Project, and the Materials Project or the COD lists a sample in its space group.", "No moments survive from a start with parallel spins.", "The band gap is direct, at Γ."]}, "run_times": {"relaxation_and_ground_state": ["The learned potential PET-MAD, first guess at the structure, which DFT may not use (40 atoms): 19 s on 4 vCPUs (AMD EPYC).", "r²SCAN single point, 2 runs (40 atoms): 15 s (24 k-points, spin-polarised) and 31 s (96 k-points) on 16 vCPUs (AMD EPYC).", "r²SCAN relaxation (40 atoms, 24 k-points, 6 steps): 16 s on 16 vCPUs (AMD EPYC).", "r²SCAN single point with band energies, 2 runs (40 atoms, 24 k-points): 10 s (bands at 8 k-points) and 38 s (bands at 106 k-points) on 16 vCPUs (AMD EPYC).", "Together these used 31 vCPU-minutes."]}}